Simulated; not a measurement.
{"formula": "Ba2CdB6O12", "space_group": "R-3", "property": "surface energy and band edges", "of": {"face": "(0 1 -1 5)", "termination": "O, with O at 0.32 Å and O at 0.48 Å beneath it as cut"}, "method": {"name": "r²SCAN on a slab, with HSE06 for the band edges that are marked so", "program": "dft", "known_error": "In our tests on ten faces, ionisation energies were on average 0.4 eV off in HSE06 and 0.8 in r²SCAN, and up to 1.1 and 1.7 too low (MgO), and seven faces' affinities 0.3 and 0.4 eV off on average, and up to 0.9 and 1.2; the surface energy is untested."}, "notes": ["The band edges are the crystal's own, and leave out the face's states in the gap.", "The cut breaks 9.4 Ba–O (2.77 to 2.96 Å) and 2.4 Cd–O (2.32 Å) bonds per nm², for the two new faces together.", "The slab is bare and stoichiometric. A learned potential (PET-OMat) chose its cut and starting positions, from which r²SCAN relaxed it, with its middle held. A reconstruction may have been missed.", "The remaining notes are on the crystal's structure and ground state.", "The gap in r²SCAN is typically 20 to 30% too narrow, by our tests."], "values": {"surface_energy_J_per_m2": 0.43, "ionisation_energy_eV": 6.63, "electron_affinity_eV": 1.49, "ionisation_energy_hse06_eV": 7.44, "electron_affinity_hse06_eV": 1.19, "gap_at_face_eV": 4.36, "filled_surface_states_above_valence_top_eV": 0.78, "tensile_surface_stress_averaged_over_directions_N_per_m": 0.4, "outer_atoms_move_out_from_slab_middle_A": {"O": -0.31}}, "structure": {"cell": {"a": 7.161, "c": 17.268}, "sites": [["Ba", "6c", 0, 0, 0.2092], ["Cd", "3a", 0, 0, 0], ["B", "18f", 0.0478, 0.2187, 0.5861], ["O", "18f", 0.0008, 0.2488, 0.9141], ["O", "18f", 0.0455, 0.211, 0.4119]], "relaxed_in": "r²SCAN", "starting_structure": "a calculated one from the Materials Project", "slab": {"atoms": 126, "thickness_A": 18.1, "surface_cell": {"a": 7.16, "b": 12.36, "gamma": 73.2}}}, "ground_state": {"method": "r²SCAN", "program": "dft", "energy_above_hull_meV_per_atom": 0, "magnetic_order": "none"}, "run_times": {"this_property": ["The learned potential PET-OMat, first guess at the structure, which DFT may not use (21 atoms): 9 s on 4 vCPUs (AMD EPYC).", "The learned potential PET-OMat, screening and relaxations of candidate slabs, 4 runs: from 3.5 min (at most 128 atoms, 1 face) to 15 min (at most 128 atoms, 13 faces) on 16 vCPUs, summing to 32 min.", "r²SCAN relaxation in a fixed cell, 8 runs (cell with vacuum): from 11 s (42 atoms, 9 k-points, 7 steps) to 1.7 min (126 atoms, 6 k-points, 6 steps) on 16 vCPUs (AMD EPYC), summing to 6.4 min.", "r²SCAN single point, 9 runs: from 9 s (84 atoms, 2 k-points, cell with vacuum) to 44 s (126 atoms, 6 k-points, cell with vacuum) on 16 vCPUs, summing to 3.7 min.", "r²SCAN single point, 6 runs: from 12 s (21 atoms, 45 k-points) to 20 s (42 atoms, 9 k-points, cell with vacuum) on 4 vCPUs (AMD EPYC), summing to 91 s.", "r²SCAN single point with band energies, 4 runs (cell with vacuum): from 13 s (63 atoms, 9 k-points, bands at 8 k-points) to 1.9 min (126 atoms, 6 k-points, bands at 17 k-points) on 16 vCPUs, summing to 4.7 min.", "r²SCAN single point with band energies (21 atoms, 3×3×3 k-mesh, bands at 1 k-point): 4 s on 4 vCPUs (AMD EPYC).", "HSE06 single point with band energies (21 atoms, 3×3×3 k-mesh, bands at 1 k-point): 15 s on 16 vCPUs (AMD EPYC).", "HSE06 single point, 3 runs (cell with vacuum): from 20 s (42 atoms, 4 k-points) to 64 s (84 atoms, 2 k-points) on 16 vCPUs, summing to 1.9 min.", "Together these used 13 vCPU-hours.", "These runs were for 4 cuts of its faces together."]}}